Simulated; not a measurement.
{"formula": "ZrTa4S8", "space_group": "P6_3/mmc", "property": "band gap", "method": {"name": "HSE06, without phonons or spin–orbit coupling, but for the values that name the coupling", "program": "dft", "known_error": "In our tests HSE06 closed several narrow gaps, of up to 0.3 eV, and an optical one of 0.75 eV. A zero can also be false where the real crystal has a lower symmetry."}, "notes": ["The calculation keeps the crystal's symmetry, so it could miss a gap that needs orbitals or charges to order, or atoms to pair."], "caution": "The crystal's structure or ground state is in some doubt; see the notes after the results.", "values": {"band_gap_eV": 0.0, "band_gap_with_spin_orbit_eV": 0.0}, "structure": {"cell": {"a": 6.655, "c": 12.955}, "sites": [["Zr", "2a", 0, 0, 0], ["Ta", "2b", 0, 0, 0.25], ["Ta", "6h", 0.4943, 0.9886, 0.25], ["S", "4f", "1/3", "2/3", 0.1264], ["S", "12k", 0.1686, 0.3372, 0.6288]], "relaxed_in": "r²SCAN", "starting_structure": "a guess, made by putting other elements into another crystal's structure, and relaxing or resizing it with learned potentials"}, "ground_state": {"method": "r²SCAN", "program": "dft", "energy_above_hull_meV_per_atom": 0, "band_gap_eV": 0.0, "band_gap_with_spin_orbit_eV": 0.0, "magnetic_order": "none"}, "notes_on_the_results": {"notes": ["The bands touch, cross or nearly do, so any gap is under 0.05 eV.", "The band edges aren't followed once the gap has closed, so how far the bands overlap or have crossed is unknown.", "When HSE06 is made self-consistent with spin–orbit coupling, any gap is still under 0.05 eV.", "The remaining notes are on the crystal's structure and ground state.", "The ground state's bands, in r²SCAN, touch or overlap only slightly, and that functional can close a real gap.", "Spin–orbit coupling takes the ground state's density of states at the Fermi level from 0.08 to 0.06 per eV per atom."]}, "run_times": {"this_property": ["HSE06 single point with band energies (26 atoms, 48 k-points, bands at 7 k-points): 2.7 min on 16 vCPUs (Intel Xeon).", "HSE06 single point (26 atoms, 48 k-points): 46 s on 16 vCPUs (Intel Xeon).", "HSE06+SOC single point with band energies (26 atoms, 48 k-points, bands at 1 k-point): 14 min on 16 vCPUs (Intel Xeon).", "Together these used 4.6 vCPU-hours."]}}